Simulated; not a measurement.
{"formula": "La2MoSiO8", "space_group": "P2_1/c", "property": "lattice thermal conductivity", "of": {"temperature_K": 600}, "method": {"name": "the phonons' Boltzmann equation with three-phonon, four-phonon and isotope scattering, and wave-like tunnelling between branches, on forces from r²SCAN", "program": "The DFT code, phono3py 4.13 and FourPhonon 1.3, with our own scripts for the force constants", "known_error": "In our test of r²SCAN near 300 K on 7 crystals with such strongly damped phonons, it was typically a factor of 1.4 from the measured value, and mostly too low."}, "notes": ["The crystal is taken as perfectly ordered, and any mixing of its elements on one kind of site, as in a solid solution, would usually lower the conductivity, and greatly if their masses differ widely.", "The conductivity is a mean over directions, for the perfect lattice as it is at 0 K, whether or not that survives to this temperature.", "The force constants were fitted to the forces in 70 randomly displaced supercells, with Born charges found by perturbation theory with r²SCAN.", "The strongest bonds set the cubic forces' share, which says little of a loosely held atom.", "The carriers' medians are weighted by the heat that each mode carries, and that of the free path needn't be the product of the other two. These medians follow whichever modes still carry the heat, so more scattering can raise them.", "Branches are counted from the lowest at each wavevector.", "The phonons' mesh has 63 wavevectors, and a listed mode's share of the heat is that of all its equivalent wavevectors together. The modes nearest Γ also stand for the longer waves that the mesh misses, so their shares, and those of the lowest frequencies, depend on the mesh. The four-phonon rates are sampled at random, so the lifetime and share of a mode that is scattered mostly that way can be far off.", "Tunnelling between branches is in the conductivity, and is left out of the shares of the heat and of the medians.", "An element's sites are numbered in the order in which the structure lists them.", "Wavevectors q are in the reciprocal axes of the conventional cell.", "The remaining notes are on the crystal's structure and ground state.", "In a wide-gap oxide of Ti, V, Nb, Ta, Mo or W, the gap in r²SCAN is typically 0 to 15% below the measured edge of absorption, by our tests."], "caution": "Some of these results are doubtful; see the notes after them.", "structure": {"cell": {"a": 10.349, "b": 11.941, "c": 5.195, "beta": 90.8}, "sites": [["La", "4e", 0.099, 0.1284, 0.0058], ["La", "4e", 0.3361, 0.625, 0.5069], ["Mo", "4e", 0.3787, 0.1296, 0.5006], ["Si", "4e", 0.1268, 0.6165, 0.0102], ["O", "4e", 0.0017, 0.6869, 0.9024], ["O", "4e", 0.0858, 0.5557, 0.2797], ["O", "4e", 0.181, 0.5334, 0.7848], ["O", "4e", 0.2509, 0.6951, 0.0953], ["O", "4e", 0.2577, 0.211, 0.3416], ["O", "4e", 0.3082, 0.0576, 0.7604], ["O", "4e", 0.4513, 0.0439, 0.2629], ["O", "4e", 0.4967, 0.7114, 0.8539]], "relaxed_in": "r²SCAN", "starting_structure": "a calculated one from the Open Quantum Materials Database"}, "values": {"conductivity_W_per_m_K": 1.2, "conductivity_by_axis_W_per_m_K": {"a": 1.1, "b": 1.2, "c": 1.4}, "isotopically_pure_conductivity_W_per_m_K": 1.2, "conductivity_in_100_nm_grains_W_per_m_K": 1.2, "conductivity_by_axis_within_one_100_nm_grain_W_per_m_K": {"a": 1.1, "b": 1.1, "c": 1.3}, "frequency_below_which_heat_is_carried_in_100_nm_grains_cm-1": {"50%": 56, "90%": 384}, "percent_of_heat_by_the_lowest_three_branches_in_100_nm_grains": 52, "lattice_thermal_diffusivity_mm2_per_s": 0.43, "isochoric_heat_capacity_MJ_per_m3_K": 2.81, "heat_carriers": {"median_free_path_nm": 3.8, "median_speed_km_per_s": 2.4, "median_lifetime_ps": 1.5, "percent_of_heat_capacity_that_carries_half_the_heat": 0.75}, "frequency_below_which_heat_is_carried_cm-1": {"50%": 55, "90%": 366}, "percent_of_heat_by_frequency_cm-1": {"0 to 100": 72, "100 to 200": 10, "200 to 300": 6, "300 to 400": 4, "400 to 500": 3, "500 to 600": 1, "over 600": 5}, "percent_of_heat_by_branch": {"1": 25, "2": 22, "3": 8, "4": 3, "5": 2, "6": 3, "7 to 144": 37}, "modes_that_carry_the_most_heat": [{"branch": 1, "at": "q = (0, 0, 1/7)", "equivalent_wavevectors": 2, "frequency_cm-1": 25, "speed_km_per_s": 3.9, "lifetime_ps": 4.7, "percent_of_heat": 4.8}, {"branch": 2, "at": "q = (0, 1/3, 0)", "equivalent_wavevectors": 2, "frequency_cm-1": 28, "speed_km_per_s": 2.8, "lifetime_ps": 7.1, "percent_of_heat": 4.2}, {"branch": 2, "at": "q = (1/3, 0, 0)", "equivalent_wavevectors": 2, "frequency_cm-1": 30, "speed_km_per_s": 3.7, "lifetime_ps": 3.3, "percent_of_heat": 4.0}, {"branch": 2, "at": "q = (0, 0, 1/7)", "equivalent_wavevectors": 2, "frequency_cm-1": 26, "speed_km_per_s": 2.8, "lifetime_ps": 6.2, "percent_of_heat": 3.3}, {"branch": 1, "at": "q = (1/3, 0, 1/7)", "equivalent_wavevectors": 2, "frequency_cm-1": 38, "speed_km_per_s": 3.6, "lifetime_ps": 3.8, "percent_of_heat": 3.2}, {"branch": 1, "at": "q = (0, 1/3, 0)", "equivalent_wavevectors": 2, "frequency_cm-1": 24, "speed_km_per_s": 2.6, "lifetime_ps": 6.2, "percent_of_heat": 3.2}, {"branch": 3, "at": "q = (1/3, 0, 0)", "equivalent_wavevectors": 2, "frequency_cm-1": 55, "speed_km_per_s": 4.3, "lifetime_ps": 1.9, "percent_of_heat": 3.2}, {"branch": 1, "at": "q = (1/3, 0, −1/7)", "equivalent_wavevectors": 2, "frequency_cm-1": 32, "speed_km_per_s": 2.9, "lifetime_ps": 4.6, "percent_of_heat": 2.6}], "heat_capacity_weighted_anharmonic_linewidth_percent_of_frequency": 5.8, "cubic_forces_at_classical_thermal_displacements_percent_of_harmonic": 20, "four_phonon_percent_of_heat_carrying_phonons_scattering": 17, "tunnelling_percent_of_conductivity": 58}, "ground_state": {"method": "r²SCAN", "program": "dft", "energy_above_hull_meV_per_atom": 0, "magnetic_order": "none"}, "notes_on_the_results": {"notes": ["The conductivity would be 10% higher without four-phonon scattering, and unchanged in the relaxation-time approximation.", "Our own correction for the longest sound waves, which phono3py's mesh samples poorly, gives 8% of the conductivity.", "The grains' walls are taken to scatter every phonon. The conductivity in grains includes 0.70 W/(m K) of tunnelling, which was calculated again with the walls' scattering added to the modes' widths. The values by axis within one grain include tunnelling.", "Tunnelling isn't calculated again for the mean values without four-phonon scattering and with one isotope of each element, but is held at 0.70 W/(m K).", "By the fitted force constants, the lowest optical mode at Γ is 63 cm⁻¹, with 66% of its kinetic energy on La (37% on La2 and 29% on La1), 17% on O and 15% on Mo; and the lowest mode of the waves that double the cell, at q = (0, 1/2, 0), is 37 cm⁻¹, moving the atoms mostly along a, with 55% of its kinetic energy on La (29% on La2 and 27% on La1), 22% on O and 18% on Mo. Under 40 cm⁻¹ the fit can be off by tens of cm⁻¹, and can hide a weak instability. A mode can be low because its atoms are heavy, so these shares needn't show which atom is held most loosely.", "At 600 K its phonons are strongly damped. Heat then also shifts their frequencies, which is left out, and can change the value by a third or more.", "A separate calculation of its harmonic spectrum, by frozen waves, found no imaginary mode at its own wavevectors."]}, "run_times": {"this_property": ["Drawing of randomly displaced supercells: 9 s on 4 vCPUs (AMD EPYC).", "r²SCAN single point, 74 runs: from 10 s (144 atoms, 2 k-points) to 2.3 min (240 atoms, 2 k-points) on 16 vCPUs, summing to 53 min.", "r²SCAN DFPT permittivity and Born charges with their ground state (48 atoms, 20 k-points, further k-points of its own for the field's response): 42 s on 16 vCPUs (Intel Xeon).", "phono3py and FourPhonon, phonon Boltzmann transport with three-phonon scattering and randomly sampled four-phonon processes, after a fit of force constants to given forces (48 atoms, 63 three-phonon q-points): 18 min on 16 vCPUs (AMD EPYC).", "Together these used 19 vCPU-hours."]}}